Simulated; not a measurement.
{"material": "Pm-3m LuPd(110) on R-3 Pd₂₀Te₇(11-20)", "family": "joints between two conductors", "design": {"substrate": "Pd20Te7", "film": "LuPd", "fit": 1}, "method": "One abrupt interface between two stoichiometric slabs in vacuum, at 0 K, with the film strained to the substrate. Indices are on the axes of each space group's standard setting. Each crystal was relaxed beforehand in r²SCAN+rVV10 in VASP. The learned potential PET-MAD ranked its faces and endings, and with D3 chose the arrangement, and but for magnetic metals and some other magnets set the film's thinning and inner displacements and each slab's far face, which DFT holds as they are. r²SCAN+rVV10 in our DFT code (PAW, 480 eV, dipole correction) relaxed up to 6 Å on each side of the interface, and the same atoms of each slab alone, for up to three pairs of endings. The values are those of the pair with the highest work of separation less the cost of its two cuts, which is the potential's less what the bare slabs gain in DFT.", "check_against_measurements": {"summary": "The works were compared with published values for 30 pairs. The 6 pairs of solid elements, whose values rest on estimated surface energies, were 0.27 J/m² off (root mean square), but the 24 of a metal on a carbide, nitride or boride, mostly measured as liquid drops and then raised by 28% (the median by which the solid metals' calculated surface energies exceed their liquids' measured surface tensions), were 1.3 J/m² too high on average, and their differences hardly beat predicting none (1.15 against 1.26 J/m²). The work functions of 41 faces, nearly all of elements, were 0.31 eV off, and 0.11 eV too low on average. Works between other compounds, and the distance, are unchecked. About a fifth of the library was added after this comparison: most of its magnets, ordered alloys and semimetals, every crystal of over 24 atoms, and those with Pr, Nd or a noble gas.", "properties": {"work of separation": {"bar": "missed, with an error in a change of 1.18 J/m², against a bar of 0.45 and 1.44 for predicting no change", "least_change_taken_as_resolved": "1.45 J/m²"}, "contact potential": {"bar": "missed, with an error in a change of 0.41 eV, against a bar of 0.30 and 0.82 for predicting no change", "least_change_taken_as_resolved": "0.45 eV"}}}, "known_limit": "Where our DFT code holds a lanthanide's 4f shell in the core, it uses pslibrary's PAW files with an added f projector. That projector was set by agreement with VASP, so a repeat in VASP isn't wholly independent.", "warnings": ["The 4f electrons of Lu are held in the core, as for a trivalent atom, by pslibrary's PAW files with an added f projector that was set by agreement with VASP.", "Only those faces of Pd₂₀Te₇ that have small cells were tried, so it may have one of lower energy.", "Nothing tests how far the two crystals would react in time, or whether this interface could be grown. Other faces, endings or oxygen contents can give very different values."], "caution": "Some of these results are doubtful; see the notes after them.", "substrate": {"formula": "Pd20Te7", "space_group": "R-3", "lattice_lengths_A": [11.879, 11.879, 11.262], "face": "(11-20)", "cells_in_the_ending": 1, "outer_planes_before_relaxing": "Pd₂Te, Pd₃ at 0.6 Å, PdTe at 0.9 Å, Pd at 1.2 Å", "on_the_relaxed_bare_face": "each element's outermost atom lies at a depth of 0.0 Å for Te and 0.3 Å for Pd", "bare_work_function_eV": 4.9}, "film": {"formula": "LuPd", "space_group": "Pm-3m", "lattice_lengths_A": [3.395, 3.395, 3.395], "face": "(110)", "cells_in_the_ending": 1, "outer_planes_before_relaxing": "LuPd, LuPd at 2.4 Å", "on_the_relaxed_bare_face": "each element's outermost atom lies at a depth of 0.0 Å for Lu and 0.3 Å for Pd", "note": "The lattice lengths are the unstrained crystal's, and the bare levels the strained film's.", "bare_work_function_eV": 3.57}, "fit": "10 cells of LuPd(110) on 2 of Pd₂₀Te₇(11-20), with [1-11] along [0001], in 154.5 Å² and 208 atoms; the film is strained by −1.1% and −4.2% in the plane and +3.0% along its normal", "values": {"work_of_separation_J_per_m2": 2.91, "shortest_distance_across_A": 2.63, "contact_potential_eV": -1.34}, "standard_errors": {}, "definitions": {"work_of_separation_J_per_m2": "The energy to part the interface into two relaxed slabs, with the film still strained.", "shortest_distance_across_A": "The shortest distance between an atom of the substrate and one of the film.", "contact_potential_eV": "The film's work function less the substrate's, on the bare faces that join."}, "search": ["the learned potential PET-MAD, with D3's dispersion, relaxed 30 placings of 3 pairs of endings, and has a work of separation of 3.13 J/m² for this one", "Pd₂₀Te₇ ends, before relaxing and in one cell of its face, in Pd₂Te, Pd₃ at 0.6 Å, PdTe at 0.9 Å, Pd at 1.2 Å", "LuPd ends, before relaxing and in one cell of its face, in LuPd, LuPd at 2.4 Å"], "other_endings": ["in the same DFT with Pd₂₀Te₇ ending in Pd₂Te, Pd₂Te at 1.0 Å, Pd₃ at 1.4 Å, PdTe at 1.8 Å, which ranks 0.16 J/m² behind: contact potential −1.16 eV and work of separation 2.76 J/m², with a bare work function of 4.72 eV for Pd₂₀Te₇ and Lu–Pd nearest across (its joined cell's furthest atom, of Pd, moved 1.67 Å; less sure, for a rearranged joined cell)", "in the same DFT with Pd₂₀Te₇ ending in Pd₂Te, Pd₂Te at 0.7 Å, Pd₂Te at 1.6 Å, Pd₃ at 2.1 Å, which ranks 0.35 J/m² behind: contact potential −1.19 eV and work of separation 2.55 J/m², with a bare work function of 4.76 eV for Pd₂₀Te₇ and Lu–Pd nearest across (its joined cell's furthest atom, of Pd, moved 1.73 Å; less sure, for a rearranged joined cell and a slab that may have changed form)"], "bonding": "shortest distance across 2.63 Å (Lu–Pd, the film's atom first); contacts within 1.17 times their covalent radii and 0.7 Å of both atoms' shortest: Lu–Pd 20.1 per nm² at 2.63–3.30 Å, Pd–Pd 11.0 per nm² at 2.67–3.10 Å, Pd–Te 1.3 per nm² at 2.83–3.04 Å, Lu–Te 2.6 per nm² at 2.94–3.20 Å", "structure": {"cell_A": [[5.408, 9.879, 0.0], [-10.23, 9.879, 0.0], [0.0, 0.0, 36.0]], "symbols": "Te Pd Pd Pd Pd Te Pd Pd Te Pd Pd Pd Te Pd Pd Pd Pd Te Pd Pd Te Pd Pd Pd Te Pd Pd Te Pd Pd Pd Pd Te Pd Pd Te Pd Pd Pd Te Pd Pd Pd Pd Te Pd Pd Te Pd Pd Pd Te Pd Pd Te Pd Pd Pd Pd Te Pd Pd Te Pd Pd Pd Te Pd Pd Pd Pd Te Pd Pd Te Pd Pd Pd Te Pd Pd Te Pd Pd Pd Pd Te Pd Pd Te Pd Pd Pd Te Pd Pd Pd Pd Te Pd Pd Te Pd Pd Pd Te Pd Pd Lu Pd Lu Pd Lu Pd Lu Pd Lu Pd Lu Pd Lu Pd Lu Pd Lu Pd Lu Pd Lu Pd Lu Pd Lu Pd Lu Pd Lu Pd Lu Pd Lu Pd Lu Pd Lu Pd Lu Pd Lu Pd Lu Pd Lu Pd Lu Pd Lu Pd Lu Pd Lu Pd Lu Pd Lu Pd Lu Pd Lu Pd Lu Pd Lu Pd Lu Pd Lu Pd Lu Pd Lu Pd Lu Pd Lu Pd Lu Pd Lu Pd Lu Pd Lu Pd Lu Pd Lu Pd Lu Pd Lu Pd Lu Pd Lu Pd Lu Pd", "substrate_atoms": 108, "positions_from_the_learned_potential_A": [[1.38, 3.32, 6.53], [-7.2, 15.1, 7.21], [-0.07, 1.16, 6.99], [-3.39, 13.8, 7.46], [1.65, 9.19, 7.52], [-5.04, 11.55, 7.28], [0.27, 6.45, 8.11], [-4.96, 16.37, 8.27], [-1.08, 8.84, 7.88], [-7.92, 11.36, 8.39], [4.26, 9.23, 8.8], [-5.76, 13.56, 8.88], [2.72, 7.1, 8.91], [1.43, 4.11, 9.16], [-2.84, 11.91, 9.49], [0.65, 8.72, 9.94], [-5.57, 10.92, 9.87], [-3.57, 14.84, 9.96], [-1.82, 7.75, 10.66], [-6.23, 15.49, 10.87], [-7.36, 12.79, 10.95], [1.16, 6.12, 11.15], [-8.7, 10.6, 11.27], [3.18, 8.27, 11.34], [-3.58, 10.69, 11.58], [0.32, 3.4, 11.79], [-4.92, 13.14, 11.82], [0.17, 8.22, 12.48], [-6.15, 10.42, 12.62], [-1.21, 5.72, 12.66], [-4.71, 18.89, 13.14], [-7.67, 14.1, 13.33], [-6.32, 16.38, 13.33], [-8.99, 11.64, 14.06], [-3.96, 11.47, 14.2], [0.02, 4.07, 14.51], [1.13, 6.52, 14.24], [-5.14, 14.14, 14.59], [3.15, 8.76, 14.63], [-6.51, 11.88, 14.88], [0.32, 9.27, 14.93], [-4.36, 16.91, 15.02], [1.42, 3.0, 17.05], [2.88, 5.34, 16.23], [5.37, 9.89, 15.74], [-1.1, 1.87, 17.21], [-4.34, 10.74, 17.23], [1.69, 7.63, 16.65], [-7.11, 10.63, 17.4], [0.13, 5.54, 17.1], [-5.98, 13.1, 17.22], [-4.44, 15.3, 17.13], [-0.68, 8.38, 17.5], [4.19, 7.81, 17.32], [-1.03, 13.2, 6.53], [-4.78, 5.22, 7.21], [-2.48, 11.04, 6.99], [-0.98, 3.92, 7.46], [-6.16, 9.19, 7.52], [2.78, 11.55, 7.28], [-2.14, 16.33, 8.11], [-2.55, 6.49, 8.27], [-8.9, 8.84, 7.88], [-0.1, 11.36, 8.39], [-3.56, 9.23, 8.8], [-3.35, 3.68, 8.88], [-5.09, 7.1, 8.91], [-0.98, 13.99, 9.16], [-0.43, 2.03, 9.49], [-7.17, 8.72, 9.94], [2.25, 10.92, 9.87], [-1.16, 4.96, 9.96], [-4.24, 17.63, 10.66], [-3.82, 5.61, 10.87], [0.46, 12.79, 10.95], [-1.25, 16.0, 11.15], [-0.88, 10.6, 11.27], [-4.64, 8.27, 11.34], [4.24, 10.69, 11.58], [-2.09, 13.27, 11.79], [-2.51, 3.26, 11.82], [-7.65, 8.22, 12.48], [1.68, 10.4, 12.64], [-3.74, 15.61, 12.58], [-2.3, 9.02, 13.18], [0.13, 14.33, 13.17], [-3.69, 6.57, 13.3], [-1.09, 11.57, 13.96], [-1.55, 1.71, 14.11], [-2.48, 13.87, 14.31], [-1.6, 16.36, 14.33], [-2.74, 4.24, 14.53], [-4.79, 8.71, 14.44], [1.36, 11.83, 14.98], [-7.66, 9.28, 14.88], [-1.74, 7.09, 15.17], [-0.49, 13.56, 15.98], [-4.69, 6.05, 15.71], [-2.28, 9.86, 15.78], [-2.83, 13.11, 17.43], [2.0, 10.18, 17.3], [-6.01, 8.23, 16.75], [-0.7, 11.26, 17.48], [-1.85, 15.8, 17.1], [1.76, 12.87, 17.41], [-2.54, 5.31, 17.12], [-3.36, 18.19, 17.31], [-3.42, 7.95, 17.39], [-4.66, 12.55, 29.47], [-3.31, 15.02, 29.15], [-2.55, 13.54, 26.87], [-5.4, 14.04, 27.04], [-4.65, 12.56, 24.46], [-3.29, 15.03, 24.46], [-2.54, 13.63, 22.07], [-5.48, 14.05, 21.82], [-4.61, 12.59, 19.47], [-3.15, 15.07, 19.69], [-6.16, 15.52, 29.47], [-4.81, 17.99, 29.15], [-4.05, 16.5, 26.87], [3.32, 7.12, 27.04], [-6.15, 15.52, 24.46], [-4.8, 17.99, 24.46], [-4.06, 16.45, 22.02], [3.35, 7.01, 21.84], [-6.56, 15.35, 19.14], [-4.76, 17.8, 19.78], [-7.36, 7.61, 29.47], [-6.01, 10.08, 29.15], [-5.25, 8.6, 26.87], [-8.11, 9.1, 27.04], [-7.35, 7.62, 24.46], [-6.0, 10.09, 24.46], [-5.2, 8.64, 22.05], [-8.12, 9.07, 21.89], [-7.26, 7.68, 19.51], [-5.83, 10.13, 19.78], [2.56, 8.6, 29.47], [3.91, 11.07, 29.15], [4.67, 9.59, 26.87], [1.82, 10.08, 27.04], [2.57, 8.6, 24.46], [3.93, 11.07, 24.46], [4.72, 9.56, 22.0], [1.87, 10.07, 22.02], [2.67, 8.63, 19.51], [3.72, 11.18, 19.79], [-8.86, 10.58, 29.47], [-7.52, 13.05, 29.15], [-6.76, 11.56, 26.87], [0.62, 2.18, 27.04], [-8.85, 10.58, 24.46], [-7.5, 13.05, 24.46], [-6.8, 11.53, 21.97], [0.62, 2.11, 21.68], [-9.29, 10.51, 18.98], [-7.54, 12.76, 19.58], [1.06, 11.56, 29.47], [-3.0, 4.16, 29.15], [-2.24, 2.67, 26.87], [0.31, 13.05, 27.04], [1.07, 11.57, 24.46], [-2.99, 4.16, 24.46], [-2.19, 2.69, 22.09], [0.3, 13.11, 21.98], [0.98, 11.52, 19.63], [-2.96, 4.14, 19.84], [-0.14, 3.66, 29.47], [1.21, 6.13, 29.15], [1.97, 4.65, 26.87], [-0.89, 5.14, 27.04], [-0.13, 3.66, 24.46], [1.22, 6.13, 24.46], [1.91, 4.56, 21.94], [-0.92, 5.15, 21.89], [-0.13, 3.71, 19.18], [1.09, 6.25, 19.8], [-0.45, 14.53, 29.47], [-4.5, 7.12, 29.15], [-3.75, 5.64, 26.87], [-1.19, 16.01, 27.04], [-0.44, 14.53, 24.46], [-4.49, 7.12, 24.46], [-3.78, 5.65, 22.02], [-1.16, 16.03, 21.85], [-0.3, 14.47, 18.83], [-4.5, 7.2, 19.83], [-1.65, 6.62, 29.47], [-0.3, 9.09, 29.15], [0.46, 7.61, 26.87], [-2.39, 8.11, 27.04], [-1.63, 6.63, 24.46], [-0.28, 9.1, 24.46], [0.52, 7.57, 22.16], [-2.36, 8.15, 21.99], [-1.67, 6.73, 19.52], [-0.13, 9.07, 20.03], [-3.15, 9.59, 29.47], [-1.8, 12.06, 29.15], [-1.04, 10.58, 26.87], [-3.9, 11.07, 27.04], [-3.14, 9.59, 24.46], [-1.79, 12.06, 24.46], [-1.05, 10.63, 22.12], [-3.88, 11.11, 21.93], [-2.83, 9.8, 19.3], [-1.74, 12.3, 19.88]], "relaxed_positions_A": [[1.38, 3.32, 6.53], [-7.2, 15.1, 7.21], [-0.07, 1.16, 6.99], [-3.39, 13.8, 7.46], [1.65, 9.19, 7.52], [-5.04, 11.55, 7.28], [0.27, 6.45, 8.11], [-4.96, 16.37, 8.27], [-1.08, 8.84, 7.88], [-7.92, 11.36, 8.39], [4.26, 9.23, 8.8], [-5.76, 13.56, 8.88], [2.72, 7.1, 8.91], [1.43, 4.11, 9.16], [-2.84, 11.91, 9.49], [0.65, 8.72, 9.94], [-5.57, 10.92, 9.87], [-3.57, 14.84, 9.96], [-1.82, 7.75, 10.66], [-6.23, 15.49, 10.87], [-7.36, 12.79, 10.95], [1.16, 6.12, 11.15], [-8.7, 10.6, 11.27], [3.18, 8.27, 11.34], [-3.58, 10.69, 11.58], [0.32, 3.4, 11.79], [-4.92, 13.14, 11.82], [0.17, 8.22, 12.48], [-6.16, 10.43, 12.6], [-1.2, 5.72, 12.7], [-4.73, 18.85, 13.13], [-7.69, 14.07, 13.36], [-6.35, 16.37, 13.34], [-9.0, 11.57, 14.0], [-4.0, 11.48, 14.18], [0.03, 4.04, 14.53], [1.12, 6.52, 14.26], [-5.15, 14.13, 14.61], [3.15, 8.76, 14.65], [-6.55, 11.88, 14.85], [0.32, 9.3, 14.92], [-4.4, 16.9, 15.07], [1.45, 3.02, 17.05], [2.91, 5.35, 16.13], [5.36, 9.89, 15.71], [-1.09, 1.95, 17.18], [-4.38, 10.75, 17.22], [1.68, 7.65, 16.63], [-7.15, 10.6, 17.46], [0.19, 5.54, 17.12], [-5.99, 13.09, 17.2], [-4.42, 15.28, 17.22], [-0.69, 8.41, 17.51], [4.16, 7.77, 17.34], [-1.03, 13.2, 6.53], [-4.78, 5.22, 7.21], [-2.48, 11.04, 6.99], [-0.98, 3.92, 7.46], [-6.16, 9.19, 7.52], [2.78, 11.55, 7.28], [-2.14, 16.33, 8.11], [-2.55, 6.49, 8.27], [-8.9, 8.84, 7.88], [-0.1, 11.36, 8.39], [-3.56, 9.23, 8.8], [-3.35, 3.68, 8.88], [-5.09, 7.1, 8.91], [-0.98, 13.99, 9.16], [-0.43, 2.03, 9.49], [-7.17, 8.72, 9.94], [2.25, 10.92, 9.87], [-1.16, 4.96, 9.96], [-4.24, 17.63, 10.66], [-3.82, 5.61, 10.87], [0.46, 12.79, 10.95], [-1.25, 16.0, 11.15], [-0.88, 10.6, 11.27], [-4.64, 8.27, 11.34], [4.24, 10.69, 11.58], [-2.09, 13.27, 11.79], [-2.51, 3.26, 11.82], [-7.65, 8.22, 12.48], [1.69, 10.39, 12.63], [-3.75, 15.62, 12.6], [-2.32, 9.01, 13.18], [0.1, 14.35, 13.16], [-3.68, 6.58, 13.29], [-1.13, 11.56, 13.96], [-1.55, 1.75, 14.08], [-2.49, 13.89, 14.32], [-1.59, 16.37, 14.33], [-2.78, 4.25, 14.53], [-4.83, 8.69, 14.42], [1.35, 11.83, 14.97], [-7.65, 9.27, 14.91], [-1.73, 7.12, 15.19], [-0.47, 13.56, 15.96], [-4.68, 6.07, 15.73], [-2.31, 9.87, 15.77], [-2.78, 13.08, 17.44], [2.05, 10.2, 17.33], [-5.99, 8.25, 16.76], [-0.65, 11.27, 17.49], [-1.82, 15.8, 17.09], [1.77, 12.91, 17.42], [-2.47, 5.31, 17.07], [-3.39, 18.16, 17.35], [-3.42, 7.95, 17.43], [-4.66, 12.57, 29.47], [-3.31, 15.04, 29.15], [-2.55, 13.55, 26.87], [-5.4, 14.05, 27.05], [-4.65, 12.57, 24.46], [-3.29, 15.04, 24.46], [-2.52, 13.64, 22.06], [-5.5, 14.04, 21.84], [-4.58, 12.7, 19.46], [-3.04, 15.11, 19.69], [-6.16, 15.53, 29.47], [-4.81, 18.0, 29.15], [-4.05, 16.52, 26.87], [3.32, 7.13, 27.05], [-6.15, 15.53, 24.46], [-4.8, 18.0, 24.46], [-4.08, 16.44, 21.99], [3.34, 7.0, 21.81], [-6.77, 15.31, 19.02], [-4.79, 17.79, 19.78], [-7.36, 7.63, 29.47], [-6.01, 10.1, 29.15], [-5.25, 8.61, 26.87], [-8.11, 9.11, 27.05], [-7.35, 7.63, 24.46], [-6.0, 10.1, 24.46], [-5.17, 8.67, 22.05], [-8.11, 9.03, 21.99], [-7.28, 7.77, 19.53], [-5.74, 10.18, 19.76], [2.56, 8.61, 29.47], [3.91, 11.08, 29.15], [4.67, 9.6, 26.87], [1.82, 10.1, 27.05], [2.57, 8.62, 24.46], [3.92, 11.09, 24.46], [4.73, 9.57, 21.97], [1.87, 10.1, 22.04], [2.67, 8.64, 19.51], [3.69, 11.21, 19.75], [-8.87, 10.59, 29.47], [-7.52, 13.06, 29.15], [-6.76, 11.58, 26.87], [0.62, 2.19, 27.05], [-8.86, 10.59, 24.46], [-7.5, 13.06, 24.46], [-6.8, 11.52, 21.93], [0.63, 2.1, 21.6], [-9.38, 10.52, 18.89], [-7.53, 12.7, 19.56], [1.06, 11.58, 29.47], [-3.0, 4.17, 29.15], [-2.24, 2.69, 26.87], [0.31, 13.06, 27.05], [1.07, 11.58, 24.46], [-2.99, 4.17, 24.46], [-2.16, 2.71, 22.06], [0.32, 13.11, 22.01], [0.99, 11.56, 19.62], [-2.91, 4.17, 19.85], [-0.14, 3.67, 29.47], [1.21, 6.14, 29.15], [1.97, 4.66, 26.87], [-0.89, 5.16, 27.05], [-0.13, 3.68, 24.46], [1.22, 6.15, 24.46], [1.9, 4.57, 21.94], [-0.94, 5.19, 21.9], [-0.1, 3.75, 19.18], [1.02, 6.31, 19.81], [-0.45, 14.54, 29.47], [-4.51, 7.13, 29.15], [-3.75, 5.65, 26.87], [-1.19, 16.02, 27.05], [-0.44, 14.55, 24.46], [-4.49, 7.14, 24.46], [-3.79, 5.66, 22.0], [-1.17, 16.08, 21.85], [-0.24, 14.56, 18.78], [-4.55, 7.23, 19.84], [-1.65, 6.64, 29.47], [-0.3, 9.11, 29.15], [0.46, 7.63, 26.87], [-2.39, 8.12, 27.05], [-1.64, 6.64, 24.46], [-0.28, 9.11, 24.46], [0.51, 7.61, 22.14], [-2.35, 8.16, 22.0], [-1.72, 6.77, 19.51], [-0.12, 9.12, 20.02], [-3.15, 9.6, 29.47], [-1.8, 12.07, 29.15], [-1.04, 10.59, 26.87], [-3.9, 11.09, 27.05], [-3.14, 9.61, 24.46], [-1.79, 12.08, 24.46], [-1.06, 10.64, 22.1], [-3.87, 11.15, 21.9], [-2.82, 9.88, 19.24], [-1.7, 12.33, 19.89]], "largest_force_eV_per_A": 0.062}, "notes_on_the_results": {"warnings": ["The joined cell has rearranged, moving an atom of Pd in Pd₂₀Te₇ by 1.5 Å, and another search could end elsewhere."]}, "run_times": ["structure search with the learned potential PET-MAD and D3 (208 atoms): 640 s on 16 vCPUs (AMD EPYC).", "r²SCAN+rVV10 relaxation of a slab in our DFT code, 4 runs (100 to 208 atoms): 1,308 to 7,513 s each on 16 vCPUs (AMD EPYC).", "r²SCAN+rVV10 single point of a slab in our DFT code, 3 runs (208 atoms): 1,041 to 2,086 s each on 60 vCPUs (AMD EPYC, Intel Xeon).", "r²SCAN+rVV10 relaxation of a slab in our DFT code, 3 runs (108 atoms): 173 to 572 s each on 16 vCPUs (AMD EPYC).", "r²SCAN+rVV10 single point of a slab in our DFT code, 3 runs (108 atoms): 127 to 191 s each on 16 vCPUs (AMD EPYC).", "r²SCAN+rVV10 single point of a slab in our DFT code (100 atoms): 692 s on 16 vCPUs (AMD EPYC).", "a step, with no result as it stopped with an error, 6 runs: 3 to 6 s each on 16 vCPUs (AMD EPYC, Intel Xeon)."]}